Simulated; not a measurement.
{"formula": "KBiO3", "space_group": "Pn-3", "property": "Bader charges", "method": {"name": "r²SCAN, with Bader's analysis of the density", "program": "our DFT code", "known_error": "In our tests on over 100 crystals, our DFT code's and VASP's mean charges of an element differed by 0.01 e in the median, and by about 0.3 e at most, in perchlorates, where our DFT code's match a calculation with all the electrons."}, "notes": ["A Bader charge is not an oxidation state: in a salt it's usually smaller, and in an alloy it also counts how the atoms share the space.", "Our own script averages the atoms' charges, and gives any maximum of the density on a bond between two like atoms of a non-metal or metalloid to those atoms.", "The values leave out spin–orbit coupling.", "The remaining notes are on the crystal's structure and ground state.", "A real form can lie above another if it is made at high pressure or temperature. DFT can also misrank two forms, as r²SCAN puts rutile above anatase, and hcp Co above bcc.", "The gap in r²SCAN is typically 20 to 30% too narrow, by our tests."], "caution": "The crystal's structure or ground state is in some doubt; see the notes after the results.", "structure": {"origin_choice": 2, "cell": {"a": 10.038}, "sites": [["K", "4b", 0, 0, 0], ["K", "8e", 0.4058, 0.4058, 0.4058], ["Bi", "12g", 0.09, 0.75, 0.25], ["O", "12f", 0.6103, 0.25, 0.25], ["O", "24h", 0.0375, 0.086, 0.747]], "relaxed_in": "r²SCAN", "starting_structure": "a calculated one from the Materials Project"}, "values": {"mean_charges_e": {"K": 0.87, "Bi": 2.58, "O": -1.15}, "mean_basin_volumes_Å3": {"K": 20.0, "Bi": 12.7, "O": 15.8}}, "ground_state": {"method": "r²SCAN", "program": "our DFT code", "energy_above_hull_meV_per_atom": 6, "magnetic_order": "none"}, "notes_on_the_results": {"notes": ["The basins leave out 5% of the cell, where the density is under 0.001 electrons per bohr³.", "The remaining notes are on the crystal's structure and ground state.", "The crystal lies 6 meV per atom above another structure of this formula, one built by analogy with a form of KSbO₃, in space group R-3."]}, "run_times": {"this_property": ["Our DFT code, r²SCAN single point with Bader charges (60 atoms, 54 k-points): 19 s on 16 vCPUs (AMD EPYC)."]}}